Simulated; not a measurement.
{"formula": "Ni2SeS", "space_group": "Cmm2", "property": "Bader charges", "method": {"name": "r²SCAN, with Bader's analysis of the density", "program": "our DFT code", "known_error": "In our tests on over 100 crystals, our DFT code's and VASP's mean charges of an element differed by 0.01 e in the median, and by about 0.3 e at most, in perchlorates, where our DFT code's match a calculation with all the electrons."}, "notes": ["Sites are numbered by element in the order of the structure's list, and are given only where an element's atoms differ by 0.05 e or more.", "A Bader charge is not an oxidation state: in a salt it's usually smaller, and in an alloy it also counts how the atoms share the space.", "Our own script averages the atoms' charges, and gives any maximum of the density on a bond between two like atoms of a non-metal or metalloid to those atoms.", "Electrons between the atoms, as in an electride, count as an atom's unless the density has a maximum there."], "values": {"mean_charges_e": {"Ni": 0.46, "Se": -0.36, "S": -0.56}, "charges_of_unlike_sites_e": {"Ni1": 0.4, "Ni2": 0.48, "Ni3": 0.48}, "mean_basin_volumes_Å3": {"Ni": 11.8, "Se": 24.4, "S": 21.6}}, "structure": {"cell": {"a": 7.246, "b": 7.423, "c": 5.175}, "sites": [["Ni", "2a", 0, 0, 0], ["Ni", "2a", 0, 0, 0.4963], ["Ni", "4c", 0.25, 0.25, 0.0201], ["Se", "4d", 0.2665, 0, 0.748], ["S", "4e", 0, 0.2383, 0.2512]], "relaxed_in": "r²SCAN", "starting_structure": "a calculated one from the Open Quantum Materials Database"}, "ground_state": {"method": "r²SCAN", "program": "our DFT code", "energy_above_hull_meV_per_atom": 91, "magnetic_order": "none"}, "run_times": {"this_property": ["Our DFT code, r²SCAN single point with Bader charges (8 atoms, 640 k-points, spin-polarised): 5.3 min on 16 vCPUs (AMD EPYC)."]}}